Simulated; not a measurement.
{"material": "amorphous La₂O₃", "defect": "Ga in place of La", "method": "These results are calculated by density functional theory, in the hybrid HSE06 unless a key names another functional. The film is modelled by 6 periodic cells, with no surface, which were chosen from 9 for a low energy and a wide gap. First the learned potential PET-MAD-S 1.6 quenched them from the melt at about 400 K/ps, with springs to keep hot anions from pairing. r²SCAN then aged each by keeping whichever of over 100 local disturbances lowered it, and r²SCAN+rVV10 relaxed it to zero stress. Plain r²SCAN then relaxed its atoms once more. Each site is a random La atom of a cell. The film only relaxes about the defect, and isn't melted or annealed with it, so an impurity that was there during growth may be bonded otherwise. Our plane-wave PAW DFT code relaxed each charge at fixed volume and spin, first in r²SCAN (500 eV) from distorted starts and from the neighbouring charges' structures, and then in HSE06 (450 eV) from the best of those, at Γ. Spin–orbit coupling and zero-point motion are left out. Charged cells have Kumagai and Oba's correction, and vertical levels that of Gake et al., both in our own code, with the film's dielectric constants from perturbation theory in r²SCAN, at Γ in one to three of its cells.", "known_error": "In our tests, mostly on vacancies, H and main-group guests in oxides and nitrides, a site's thermodynamic level in HSE06 moved by 0.05 eV in VASP at the same structures (root mean square), by 0.2 in a cell four times as large, and by 0.2 with 60% more starts, which moved a mean of six sites by 0.1. Most hardly moved, and a few by 1 eV or more. Those starts moved HSE06's vertical levels by 0.4 eV, and formation energies in both HSE06 and r²SCAN by 0.2, apart from two sites in Si₃N₄. Where we compared them, HSE06's gaps of such cells lay from about 1.5 eV under measured ones (SiO₂ and AlN) to about 1 over (Nb₂O₅), so whether a level near an edge is in a real film's gap isn't settled.", "check_against_measurements": "In HSE06, eleven vertical levels in amorphous oxides were 0.9 eV from measured absorption, photoemission and detrapping energies (root mean square), which misses our bar of 0.6, though an absorption also has the attraction that these leave out. The error in a change was 1.2 eV, against 2.1 for predicting none. HSE06's thermodynamic levels in two silicate glasses failed against redox potentials in melts: under 80% of pairs were in order, and changes were worse than predicting none. A melt compensates each charge and these cells don't, and the errors follow the defect's charge, by about 1 eV for each unit.", "definitions": "A level is the Fermi level at which two relaxed charges are equal in energy, whatever barrier lies between them. A vertical level keeps the atoms of its first charge, and has no attraction between electron and hole. Each method's edges are its own highest filled and lowest empty levels of the same cell with nothing added. They can be tail states, and they and the film's own traps can lie on the miscoordinated atoms that a fast quench leaves. U is the level at which a charge gains an electron less that at which it loses one. It is given only at sites where every carrier is on or beside the defect, and the spin on the Ga changes in both steps with no bond between anions made or broken, so its mean needn't be the difference of the mean levels. A carrier counts as spread if under about half of it lies in a sphere of 15 atoms' volume. So small a cell can't hold a shallow, hydrogen-like state. A state with no unpaired electron is spin-restricted. Each method has its own state of each charge, which is the lowest that it found, except that one with a spread carrier has to be 0.7 eV lower to count, and one with a carrier trapped elsewhere 0.5 eV. Charges that weren't tried can be lower, as the film itself can trap further carriers. A bond is any contact within 0.45 Å of the covalent radii's sum that no third atom bridges at over 80°. Formation energies have the Fermi level at the method's own valence edge, and exchange atoms with α-Ga and double hcp La. They leave out what the glass itself gained, where undoing the defect shows a gain. If the Ga held all the change, its formal valence would be the charge plus 3.", "charges_tried": ["+1", "0", "−1", "−2"], "sites": 5, "further_sites_left_out_as_their_cells_began_to_crystallise_in_the_search": ["site 3 of 6"], "levels": [{"charges": "+1/0", "above_valence_edge_in_hse06_ev": {"mean": 0.78, "standard_deviation": 0.3, "sites": 5}, "below_conduction_edge_in_hse06_ev": {"mean": 4.0, "standard_deviation": 0.4, "sites": 5}, "above_valence_edge_by_site_in_hse06_ev": [0.26, 0.92, 0.81, 0.96, 0.96], "above_valence_edge_where_all_carriers_are_on_or_beside_the_defect_in_hse06_ev": {"mean": 0.26, "sites": 1}, "above_valence_edge_in_r2scan_ev": {"mean": 0.24, "standard_deviation": 0.13, "sites": 5}, "notes_on_hse06": ["At 4 of the 5 sites a carrier lies mainly on the film's atoms beyond the defect's first neighbours at charge +1, in a trap that the film has anyway or that the defect made.", "At 1 of the 5 sites the spin changes on the atoms beside the Ga, and hardly on the Ga itself."]}, {"charges": "0/−1", "above_valence_edge_in_hse06_ev": {"mean": 4.14, "standard_deviation": 0.27, "sites": 5}, "below_conduction_edge_in_hse06_ev": {"mean": 0.64, "standard_deviation": 0.34, "sites": 5}, "above_valence_edge_by_site_in_hse06_ev": [3.77, 4.01, 4.45, 4.35, 4.12], "above_valence_edge_where_all_carriers_are_on_or_beside_the_defect_in_hse06_ev": {"mean": 4.17, "standard_deviation": 0.3, "sites": 4}, "above_valence_edge_in_r2scan_ev": {"mean": 3.34, "standard_deviation": 0.26, "sites": 5}, "notes_on_hse06": ["At 1 of the 5 sites a carrier lies mainly on the film's atoms beyond the defect's first neighbours at charge −1, in a trap that the film has anyway or that the defect made."]}, {"charges": "−1/−2", "above_valence_edge_in_hse06_ev": {"mean": 3.01, "standard_deviation": 0.49, "sites": 5}, "below_conduction_edge_in_hse06_ev": {"mean": 1.77, "standard_deviation": 0.49, "sites": 5}, "above_valence_edge_by_site_in_hse06_ev": [3.08, 3.66, 2.29, 3.04, 2.97], "above_valence_edge_where_all_carriers_are_on_or_beside_the_defect_in_hse06_ev": {"mean": 2.85, "standard_deviation": 0.37, "sites": 4}, "above_valence_edge_in_r2scan_ev": {"mean": 2.27, "standard_deviation": 0.44, "sites": 5}, "notes_on_hse06": ["At 1 of the 5 sites a carrier lies mainly on the film's atoms beyond the defect's first neighbours at charge −1, in a trap that the film has anyway or that the defect made."]}, {"charges": "0/−2", "above_valence_edge_in_hse06_ev": {"mean": 3.57, "standard_deviation": 0.19, "sites": 5}, "below_conduction_edge_in_hse06_ev": {"mean": 1.2, "standard_deviation": 0.25, "sites": 5}, "above_valence_edge_by_site_in_hse06_ev": [3.42, 3.84, 3.37, 3.69, 3.55], "above_valence_edge_in_r2scan_ev": {"mean": 2.81, "standard_deviation": 0.2, "sites": 5}}], "vertical_levels": [{"from_charge": "+1", "to_charge": "0", "above_valence_edge_in_hse06_ev": {"mean": 1.72, "sites": 1}, "below_conduction_edge_in_hse06_ev": {"mean": 3.2, "sites": 1}, "above_valence_edge_by_site_in_hse06_ev": [1.72, null, null, null, null], "notes_on_hse06": ["At 4 of the 5 sites there is no value, as a carrier lay away from the defect, the orbital nearest the gap wasn't the defect's, the changed state wasn't found on it, or a calculation failed. The mean leaves such sites out."]}, {"from_charge": "−1", "to_charge": "0", "above_valence_edge_in_hse06_ev": {"mean": 1.81, "standard_deviation": 0.27, "sites": 4}, "below_conduction_edge_in_hse06_ev": {"mean": 2.95, "standard_deviation": 0.32, "sites": 4}, "above_valence_edge_by_site_in_hse06_ev": [1.85, null, 1.53, 2.17, 1.69], "notes_on_hse06": ["At 1 of the 5 sites there is no value, as a carrier lay away from the defect, the orbital nearest the gap wasn't the defect's, the changed state wasn't found on it, or a calculation failed. The mean leaves such sites out."]}, {"from_charge": "−1", "to_charge": "−2", "above_valence_edge_in_hse06_ev": {"mean": 4.38, "standard_deviation": 0.18, "sites": 4}, "below_conduction_edge_in_hse06_ev": {"mean": 0.39, "standard_deviation": 0.22, "sites": 4}, "above_valence_edge_by_site_in_hse06_ev": [4.43, null, 4.2, 4.6, 4.27], "notes_on_hse06": ["At 1 of the 5 sites there is no value, as a carrier lay away from the defect, the orbital nearest the gap wasn't the defect's, the changed state wasn't found on it, or a calculation failed. The mean leaves such sites out."]}, {"from_charge": "−2", "to_charge": "−1", "above_valence_edge_in_hse06_ev": {"mean": 1.36, "standard_deviation": 0.12, "sites": 5}, "below_conduction_edge_in_hse06_ev": {"mean": 3.41, "standard_deviation": 0.22, "sites": 5}, "above_valence_edge_by_site_in_hse06_ev": [1.26, 1.47, 1.22, 1.37, 1.5]}], "u_by_charge_in_hse06_ev": {"−1": {"mean": -1.33, "standard_deviation": 0.61, "sites": 4}}, "states_in_hse06": [{"charge": "+1", "sites_by_where_its_carriers_lie": {"some trapped elsewhere in the film": 4, "on or beside the defect": 1}, "sites_where_it_is_the_lowest_of_the_charges_tried_somewhere_in_the_gap": 5, "sites_by_unpaired_electrons": {"1": 5}, "sites_by_element_with_most_spin": {"O": 5}, "the_guests_spin_and_bonds_are_of": "the 1 of these sites with no carrier elsewhere", "spin_on_the_added_Ga_where_the_state_has_unpaired_electrons": {"mean": -0.02, "sites": 1}, "bonds_of_the_added_Ga": {"O": {"mean_number": 4.0, "mean_length_angstrom": 1.86}}, "formation_energy_in_r2scan_ev": {"mean": 3.1, "standard_deviation": 0.74, "sites": 5}}, {"charge": "0", "sites_where_it_is_the_lowest_of_the_charges_tried_somewhere_in_the_gap": 5, "sites_by_unpaired_electrons": {"0": 5}, "bonds_of_the_added_Ga": {"O": {"mean_number": 4.0, "mean_length_angstrom": 1.87}}, "formation_energy_in_r2scan_ev": {"mean": 3.34, "standard_deviation": 0.75, "sites": 5}}, {"charge": "−1", "sites_by_where_its_carriers_lie": {"on or beside the defect": 4, "some trapped elsewhere in the film": 1}, "sites_where_it_is_the_lowest_of_the_charges_tried_somewhere_in_the_gap": 0, "sites_by_unpaired_electrons": {"1": 5}, "sites_by_element_with_most_spin": {"Ga": 4, "La": 1}, "the_guests_spin_and_bonds_are_of": "the 4 of these sites with no carrier elsewhere", "spin_on_the_added_Ga_where_the_state_has_unpaired_electrons": {"mean": 0.47, "standard_deviation": 0.04, "sites": 4}, "bonds_of_the_added_Ga": {"O": {"mean_number": 3.0, "mean_length_angstrom": 1.9}}, "formation_energy_in_r2scan_ev": {"mean": 6.68, "standard_deviation": 0.7, "sites": 5}}, {"charge": "−2", "sites_by_where_its_carriers_lie": {"on or beside the defect": 5}, "sites_where_it_is_the_lowest_of_the_charges_tried_somewhere_in_the_gap": 5, "sites_by_unpaired_electrons": {"0": 5}, "bonds_of_the_added_Ga": {"O": {"mean_number": 2.6, "mean_length_angstrom": 2.0}, "La": {"mean_number": 1.2, "mean_length_angstrom": 3.46}}, "formation_energy_in_r2scan_ev": {"mean": 8.95, "standard_deviation": 0.82, "sites": 5}}], "film": {"cells": 6, "atoms_in_a_cell": {"La": 42, "O": 63}, "atoms_of_all_its_cells_by_number_of_bonds_in_r2scan": {"La": {"5": 21, "6": 139, "7": 86, "8": 6}, "O": {"3": 15, "4": 277, "5": 82, "6": 4}}, "density_in_r2scan_rvv10_g_per_cm3": 6.2, "static_dielectric_constant_in_r2scan": 27.33, "electronic_dielectric_constant_in_r2scan": 4.31, "gap_in_hse06_ev": 4.76, "gap_in_r2scan_ev": 3.74, "cells_found_to_trap_one_hole_stably_with_nothing_added_in_hse06": "6 of 6", "level_of_that_hole_above_valence_edge_in_hse06_ev": {"mean": 0.87, "standard_deviation": 0.08, "sites": 6}, "cells_found_to_trap_one_electron_stably_with_nothing_added_in_hse06": "6 of 6", "level_of_that_electron_above_valence_edge_in_hse06_ev": {"mean": 4.09, "standard_deviation": 0.18, "sites": 6}}, "run_times": ["a batch of r²SCAN relaxations in our DFT code, 152 runs (105 atoms): 15 to 837 s each on 16 vCPUs (AMD EPYC, Intel Xeon).", "a batch of HSE06 relaxations in our DFT code, 40 runs (105 atoms): 40 to 1,939 s each on 16 vCPUs (AMD EPYC, Intel Xeon).", "a batch of HSE06 single points in our DFT code, 6 runs (105 atoms): 99 to 259 s each on 16 vCPUs (AMD EPYC)."]}